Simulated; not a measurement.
{"formula": "LaYAg3", "space_group": "Cmcm", "property": "electric field gradients and quadrupole couplings", "method": {"name": "r²SCAN", "program": "dft", "known_error": "In our tests on 74 crystals, 83 quadrupole couplings of various elements lay typically 10% from the measured ones, and within 25% four times in five, though small ones can be far off."}, "notes": ["The gradients are for atoms at rest. Vzz is the tensor's principal value of largest size. A coupling is the size of eQVzz/h, for the isotope's tabulated quadrupole moment Q (Stone, IAEA, INDC(NDS)-0833, 2021). A site's number counts its element's sites in the structure's order."], "caution": "Some of these results are doubtful; see the notes after them.", "values": {"sites": {"La": {"Vzz_1e21_V_per_m2": 7.3, "asymmetry": 0.3, "Vzz_axis": "along a", "isotope": "139La", "quadrupole_coupling_size_MHz": 36.4, "highest_NQR_line_MHz": 7.72}, "Y": {"Vzz_1e21_V_per_m2": -0.61, "asymmetry": 0.58}, "Ag1": {"Vzz_1e21_V_per_m2": 11.8, "asymmetry": 0.19}, "Ag2": {"Vzz_1e21_V_per_m2": 10.2, "asymmetry": 0.23}, "Ag3": {"Vzz_1e21_V_per_m2": 9.3, "asymmetry": 0.25}}}, "structure": {"cell": {"a": 3.743, "b": 28.088, "c": 4.715}, "sites": [["La", "4c", 0, 0.0758, 0.25], ["Y", "4c", 0, 0.7915, 0.25], ["Ag", "4c", 0, 0.377, 0.25], ["Ag", "4c", 0, 0.4751, 0.25], ["Ag", "4c", 0, 0.6802, 0.25]], "relaxed_in": "r²SCAN", "starting_structure": "a calculated one from the Alexandria database"}, "ground_state": {"method": "r²SCAN", "program": "dft", "energy_above_hull_meV_per_atom": 27, "magnetic_order": "none"}, "notes_on_the_results": {"notes": ["At Y, Ag1, Ag2 and Ag3, a coarser mesh of k-points may change the gradient by up to a quarter, or by 0.04 × 10²¹ V/m² where it is small."]}, "run_times": {"this_property": ["r²SCAN single point with electric field gradients, 2 runs (10 atoms): 15 s (880 k-points) and 40 s (2,125 k-points) on 16 vCPUs (AMD EPYC)."]}}